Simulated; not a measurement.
{"formula": "BaNiPdGa", "space_group": "R3m", "property": "Bader charges", "method": {"name": "r²SCAN, with Bader's analysis of the density", "program": "our DFT code", "known_error": "In our tests on over 100 crystals, our DFT code's and VASP's mean charges of an element differed by 0.01 e in the median, and by about 0.3 e at most, in perchlorates, where our DFT code's match a calculation with all the electrons."}, "notes": ["A Bader charge is not an oxidation state: in a salt it's usually smaller, and in an alloy it also counts how the atoms share the space.", "Our own script averages the atoms' charges, and gives any maximum of the density on a bond between two like atoms of a non-metal or metalloid to those atoms.", "Electrons between the atoms, as in an electride, count as an atom's unless the density has a maximum there."], "values": {"mean_charges_e": {"Ba": 1.21, "Ni": -0.39, "Pd": -0.86, "Ga": 0.04}, "mean_basin_volumes_Å3": {"Ba": 28.9, "Ni": 17.9, "Pd": 23.2, "Ga": 19.4}}, "structure": {"cell": {"a": 4.315, "c": 16.652}, "sites": [["Ba", "3a", 0, 0, 0], ["Ni", "3a", 0, 0, 0.1868], ["Pd", "3a", 0, 0, 0.8086], ["Ga", "3a", 0, 0, 0.5044]], "relaxed_in": "r²SCAN", "starting_structure": "a calculated one from the Open Quantum Materials Database"}, "ground_state": {"method": "r²SCAN", "program": "our DFT code", "energy_above_hull_meV_per_atom": 53, "magnetic_order": "none"}, "run_times": {"this_property": ["Our DFT code, r²SCAN single point with Bader charges (4 atoms, 2,560 k-points): 46 s on 4 vCPUs (AMD EPYC)."]}}